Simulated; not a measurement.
{"material": "amorphous SiO₂/largely crystalline HfO₂ with an oxide layer of 50% B and 50% Ce", "family": "dipole layers between amorphous silica and largely crystalline hafnia", "design": {"dopant": "B", "codopant": "Ce", "share": 50}, "added_cations_1e14_per_cm2": {"B": 3.63, "Ce": 3.63}, "method": "Learned potentials made this structure. NEP89 quenched the two films, and PET-MAD relaxed them, and then, with every mass set to 25 u, melted the middle of the stack at 5000 K, held it at 3200 K for 4.5 ps, cooled it to 1400 K in 9 ps and then to 100 K, and relaxed it. r²SCAN at 500 eV (PAW, Γ point, dipole correction) then relaxed it for up to 12 steps, towards 0.12 eV/Å. Atoms tagged 0 stayed where the potentials put them, and those tagged 2 moved as one body. The undoped stacks' and crystalline oxides' values were calculated beforehand in the DFT code, with the same PAW files. A threshold shift is the vacuum step of a blank, which is the same stack with a layer of HfO₂, less this stack's.", "check_against_measurements": "This method missed its check: for six elements, differences between mean shifts were 0.32 V off, where 0.25 was allowed and predicting no change gives 0.44. That supports a large change's direction, and not its size. The other quantities are unchecked. No measured shift was compared for B. No measured shift was compared for Ce.", "limits": "There is no silicon channel, gate metal or fixed charge, and the layer was put at the interface by hand. The potentials have no explicit long-range electrostatics. PET-MAD's energies favour large dipoles more than r²SCAN's do, so it probably exaggerates differences between layers. The slab's free faces can set its gap. The melt's height is fixed by an assumed volume for each oxide, which the added thickness mostly repeats.", "note": "This is one small glass. Its step scatters from glass to glass by 0.6 to 1.2 V, depending on the layer, so only the mean of many is a prediction. A state's shares are as the DFT code divides it among the atoms, and another division would give other shares.", "zero_of_the_shifts": "The blank only adds HfO₂ to HfO₂, which should shift nothing, yet its vacuum step lies 0.26 ± 0.05 V from that of the stack with no layer, for an unknown cause. So the zero of these shifts is unsure by about that much, and those from the blank were mostly more negative than the measured ones.", "threshold_shift_of_all_cells_V": {"mean": -0.518, "standard_error": 0.064, "cells": 124, "mean_from_the_stack_with_no_layer": -0.257}, "r2SCAN": {"vacuum_step_hafnia_less_silica_eV": -1.23, "slab_gap_eV": 1.591, "highest_filled_state_shares": {"O": 0.92, "Si": 0.0, "Hf": 0.02, "B": 0.01, "Ce": 0.05}, "lowest_empty_state_shares": {"O": 0.04, "Si": 0.0, "Hf": 0.0, "B": 0.0, "Ce": 0.96}, "threshold_shift_V": -0.624, "largest_force_left_eV_per_angstrom": 0.072, "dopants": {"B": {"effective_coordination_number": 2.98, "oxygen_bond_angstrom": 1.367, "share_of_its_oxygens_on_Si": 0.27, "share_of_its_oxygens_on_Hf": 0.45}, "Ce": {"effective_coordination_number": 4.62, "oxygen_bond_angstrom": 2.214, "share_of_its_oxygens_on_Si": 0.25, "share_of_its_oxygens_on_Hf": 0.56}}, "Si_O_Si_bridges": 44, "oxygens_on_one_Si": 8, "O_O_bonds": 0}, "structure_from_the_learned_potentials": {"cell_angstrom": [10.5, 10.5, 29.0], "elements": "O O O O O O O O O O Si O O Si O Si O Si Si Si O O Si O Si Si O O O O O O O O O Si Si Si Si O O O O Si Si Si Si O O O O O O Si O Si Si Si O Si Si O O O Si O O O O O O O Hf O O Hf O O O Hf Hf O Hf O Hf Hf Hf Hf O Hf O O Hf O O O Hf Hf Hf O O O O O O O O O O O O Hf Hf O Hf Hf O O O Hf O O Hf O O O O O Hf O O O O O O Hf O O Hf O O O O Hf O O O O B O Ce O B O O B B Ce O O Ce O Ce O O O", "tags": "0000001010011001100101110011100000010111111100110101001010111010101111111112112222111122112121221122222111122212112212111111212121221221221122221111111111111111111111", "positions_angstrom": [[5.554, 1.892, 6.14], [6.562, 4.452, 5.632], [10.26, 9.547, 7.578], [0.335, 1.472, 8.696], [4.855, 10.169, 7.505], [3.696, 0.195, 5.164], [8.845, 4.36, 11.851], [0.95, 10.071, 5.251], [1.04, 8.513, 12.183], [6.982, 8.707, 7.606], [5.445, 3.518, 6.434], [2.594, 3.761, 13.905], [5.154, 1.176, 10.849], [2.313, 3.588, 6.068], [0.058, 5.784, 7.843], [3.613, 6.996, 9.557], [3.051, 8.186, 10.474], [0.138, 5.9, 6.229], [1.889, 1.726, 8.3], [2.659, 8.801, 11.942], [4.656, 7.613, 8.41], [2.391, 6.199, 8.852], [2.508, 4.869, 15.108], [7.584, 3.564, 9.762], [2.177, 0.62, 5.624], [10.296, 10.442, 8.906], [6.116, 4.449, 11.888], [2.957, 10.372, 11.682], [7.203, 2.297, 12.202], [8.821, 9.131, 5.547], [3.919, 3.954, 5.977], [5.776, 3.847, 8.024], [0.394, 7.495, 5.879], [2.238, 0.575, 7.233], [6.264, 9.827, 5.364], [6.194, 0.998, 12.105], [7.304, 8.705, 5.992], [3.534, 1.187, 10.97], [0.834, 5.914, 9.235], [0.565, 3.074, 12.268], [8.712, 0.03, 9.437], [6.663, 5.932, 9.909], [4.262, 5.926, 10.59], [1.935, 2.621, 12.981], [7.601, 5.665, 6.074], [6.919, 4.729, 8.828], [7.784, 9.64, 10.469], [3.498, 8.2, 13.172], [7.612, 5.646, 7.697], [1.674, 1.278, 13.811], [9.173, 5.46, 5.628], [8.898, 8.573, 11.068], [2.057, 3.175, 7.616], [10.387, 9.056, 6.035], [0.61, 9.721, 10.062], [5.102, 0.3, 6.02], [5.742, 5.929, 11.248], [5.566, 8.991, 8.37], [0.528, 4.632, 10.188], [0.021, 8.459, 10.916], [7.484, 3.652, 11.386], [7.103, 7.134, 5.538], [5.942, 6.996, 12.406], [1.957, 2.213, 5.202], [10.455, 4.458, 11.704], [1.336, 4.87, 5.718], [6.296, 9.253, 9.824], [0.455, 5.684, 12.623], [3.127, 2.434, 11.913], [0.219, 7.141, 10.043], [2.898, 1.502, 9.523], [7.257, 10.332, 11.833], [4.666, 8.166, 18.324], [5.254, 10.181, 18.409], [2.388, 1.322, 17.615], [1.361, 7.239, 22.304], [10.296, 4.135, 18.661], [8.384, 1.88, 20.166], [8.361, 5.873, 23.779], [10.111, 4.574, 23.408], [4.863, 1.99, 22.306], [4.863, 5.87, 23.776], [9.985, 5.755, 19.767], [3.345, 10.102, 15.419], [8.601, 1.448, 16.15], [6.663, 5.873, 19.653], [6.609, 9.822, 23.406], [6.614, 4.577, 23.406], [7.525, 5.152, 17.856], [6.615, 0.763, 19.519], [6.61, 8.35, 22.014], [1.181, 1.542, 20.112], [1.36, 1.988, 22.308], [8.092, 7.56, 16.214], [1.36, 8.679, 23.829], [8.359, 0.62, 23.783], [1.308, 2.98, 17.857], [8.565, 8.307, 18.26], [10.109, 9.824, 23.406], [3.112, 3.099, 22.022], [10.111, 3.1, 22.02], [8.358, 8.679, 23.826], [4.864, 3.43, 23.833], [3.18, 6.63, 18.168], [0.019, 9.319, 18.754], [4.956, 1.735, 20.199], [7.137, 1.82, 17.904], [4.858, 0.62, 23.778], [10.111, 8.349, 22.016], [3.111, 8.351, 22.016], [6.975, 1.748, 15.131], [8.36, 7.238, 22.301], [1.463, 7.879, 18.27], [1.537, 6.083, 14.668], [4.86, 7.238, 22.302], [3.112, 4.574, 23.408], [8.133, 9.897, 19.472], [1.362, 5.869, 23.777], [1.874, 4.115, 16.381], [8.401, 3.354, 18.527], [5.173, 4.604, 19.478], [2.454, 3.773, 19.209], [8.237, 5.417, 15.923], [6.633, 7.624, 18.473], [8.362, 3.431, 23.833], [8.505, 7.162, 20.113], [10.108, 5.821, 21.821], [6.686, 5.133, 14.808], [8.361, 1.987, 22.308], [1.328, 6.693, 20.111], [1.36, 3.428, 23.836], [3.104, 0.572, 21.822], [4.891, 8.088, 16.35], [3.111, 5.823, 21.822], [10.107, 0.572, 21.823], [3.404, 5.404, 19.736], [4.861, 8.678, 23.83], [6.608, 0.572, 21.822], [9.962, 0.528, 19.652], [4.851, 7.079, 20.186], [1.358, 0.619, 23.78], [6.613, 5.822, 21.819], [6.614, 3.101, 22.019], [3.11, 9.825, 23.407], [0.947, 10.043, 15.221], [10.092, 6.883, 18.03], [4.513, 2.353, 15.723], [9.9, 1.672, 17.941], [7.667, 8.8, 15.759], [8.78, 3.484, 16.408], [5.06, 7.327, 14.391], [6.772, 9.049, 14.783], [0.36, 5.865, 13.993], [8.136, 9.83, 16.615], [10.002, 1.304, 14.799], [2.128, 9.528, 15.69], [0.706, 0.725, 14.593], [5.434, 3.382, 14.322], [2.906, 9.08, 19.101], [8.251, 4.582, 20.151], [5.28, 0.297, 15.673], [4.052, 5.359, 15.097], [3.184, 0.729, 19.4], [5.281, 0.983, 13.432], [9.698, 5.741, 14.646], [1.995, 8.442, 16.488]]}, "structure_after_r2SCAN": {"cell_angstrom": [10.5, 10.5, 29.0], "elements": "O O O O O O O O O O Si O O Si O Si O Si Si Si O O Si O Si Si O O O O O O O O O Si Si Si Si O O O O Si Si Si Si O O O O O O Si O Si Si Si O Si Si O O O Si O O O O O O O Hf O O Hf O O O Hf Hf O Hf O Hf Hf Hf Hf O Hf O O Hf O O O Hf Hf Hf O O O O O O O O O O O O Hf Hf O Hf Hf O O O Hf O O Hf O O O O O Hf O O O O O O Hf O O Hf O O O O Hf O O O O B O Ce O B O O B B Ce O O Ce O Ce O O O", "tags": "0000001010011001100101110011100000010111111100110101001010111010101111111112112222111122112121221122222111122212112212111111212121221221221122221111111111111111111111", "positions_angstrom": [[5.554, 1.892, 6.14], [6.562, 4.452, 5.632], [10.26, 9.547, 7.578], [0.335, 1.472, 8.696], [4.855, 10.169, 7.505], [3.696, 0.195, 5.164], [8.889, 4.47, 11.869], [0.95, 10.071, 5.251], [1.113, 8.58, 12.186], [6.982, 8.707, 7.606], [5.445, 3.518, 6.434], [2.859, 4.111, 13.802], [5.172, 1.273, 10.893], [2.313, 3.588, 6.068], [0.058, 5.784, 7.843], [3.626, 7.055, 9.593], [3.137, 8.298, 10.49], [0.138, 5.9, 6.229], [1.889, 1.726, 8.3], [2.718, 8.926, 11.946], [4.656, 7.613, 8.41], [2.396, 6.267, 8.898], [2.664, 5.234, 14.989], [7.624, 3.61, 9.771], [2.177, 0.62, 5.624], [10.296, 10.442, 8.906], [6.196, 4.54, 11.942], [2.947, 10.514, 11.725], [7.318, 2.354, 12.148], [8.821, 9.131, 5.547], [3.919, 3.954, 5.977], [5.776, 3.847, 8.024], [0.394, 7.495, 5.879], [2.238, 0.575, 7.233], [6.264, 9.827, 5.364], [6.253, 1.11, 12.112], [7.304, 8.705, 5.992], [3.548, 1.304, 10.979], [0.832, 5.975, 9.23], [0.668, 3.343, 12.409], [8.711, 0.03, 9.434], [6.645, 5.942, 9.897], [4.268, 5.996, 10.653], [2.098, 2.923, 13.008], [7.601, 5.665, 6.074], [6.919, 4.729, 8.828], [7.79, 9.659, 10.482], [3.621, 8.402, 13.178], [7.612, 5.646, 7.697], [1.847, 1.669, 13.96], [9.173, 5.46, 5.628], [8.928, 8.632, 11.124], [2.057, 3.175, 7.616], [10.387, 9.056, 6.035], [0.627, 9.762, 10.073], [5.102, 0.3, 6.02], [5.77, 6.0, 11.261], [5.566, 8.991, 8.37], [0.532, 4.7, 10.191], [0.052, 8.509, 10.943], [7.553, 3.733, 11.388], [7.103, 7.134, 5.538], [6.003, 7.09, 12.396], [1.957, 2.213, 5.202], [10.494, 4.629, 11.72], [1.336, 4.87, 5.718], [6.306, 9.253, 9.828], [0.447, 5.945, 12.525], [3.157, 2.602, 11.851], [0.22, 7.216, 10.021], [2.917, 1.526, 9.515], [7.246, 10.385, 11.824], [4.941, 8.717, 18.342], [5.521, 10.73, 18.452], [2.637, 1.834, 17.636], [1.658, 7.813, 22.316], [10.565, 4.684, 18.666], [8.669, 2.447, 20.178], [8.657, 6.447, 23.792], [10.408, 5.148, 23.42], [5.16, 2.564, 22.319], [5.16, 6.444, 23.788], [10.263, 6.31, 19.783], [3.421, 10.483, 15.365], [8.734, 1.989, 16.175], [6.94, 6.442, 19.677], [6.906, 10.397, 23.418], [6.91, 5.151, 23.419], [7.804, 5.724, 17.889], [6.896, 1.321, 19.544], [6.906, 8.924, 22.026], [1.455, 2.138, 20.095], [1.657, 2.562, 22.32], [8.379, 8.09, 16.243], [1.656, 9.253, 23.841], [8.656, 1.195, 23.795], [1.551, 3.492, 17.868], [8.84, 8.864, 18.272], [10.406, 10.398, 23.419], [3.408, 3.674, 22.034], [10.408, 3.674, 22.032], [8.654, 9.254, 23.838], [5.161, 4.004, 23.845], [3.478, 7.186, 18.186], [0.306, 9.892, 18.747], [5.253, 2.304, 20.213], [7.401, 2.383, 17.934], [5.154, 1.195, 23.79], [10.408, 8.924, 22.029], [3.408, 8.925, 22.028], [7.105, 2.277, 15.136], [8.657, 7.812, 22.313], [1.73, 8.42, 18.297], [1.69, 6.402, 14.47], [5.157, 7.812, 22.314], [3.409, 5.148, 23.421], [8.421, 10.467, 19.472], [1.658, 6.443, 23.789], [2.018, 4.519, 16.274], [8.676, 3.92, 18.552], [5.456, 5.179, 19.489], [2.74, 4.355, 19.14], [8.442, 5.96, 15.94], [6.911, 8.187, 18.486], [8.658, 4.005, 23.845], [8.791, 7.732, 20.129], [10.405, 6.395, 21.833], [6.816, 5.692, 14.919], [8.658, 2.562, 22.32], [1.619, 7.246, 20.117], [1.657, 4.002, 23.848], [3.4, 1.146, 21.834], [5.106, 8.697, 16.355], [3.408, 6.397, 21.834], [10.403, 1.146, 21.835], [3.684, 5.96, 19.747], [5.157, 9.252, 23.842], [6.905, 1.146, 21.834], [10.239, 1.093, 19.656], [5.136, 7.653, 20.204], [1.654, 1.194, 23.793], [6.909, 6.396, 21.831], [6.91, 3.675, 22.031], [3.406, 10.4, 23.419], [1.021, 10.362, 15.201], [10.36, 7.436, 18.064], [4.642, 2.733, 15.72], [10.143, 2.215, 17.933], [7.866, 9.29, 15.768], [8.971, 4.024, 16.403], [5.263, 7.678, 14.387], [6.971, 9.437, 14.769], [0.463, 6.228, 13.879], [8.247, 10.368, 16.609], [10.132, 1.7, 14.85], [2.227, 9.866, 15.639], [0.824, 1.095, 14.647], [5.643, 3.815, 14.448], [3.177, 9.649, 19.058], [8.536, 5.15, 20.173], [5.371, 0.624, 15.654], [4.2, 5.758, 15.082], [3.473, 1.297, 19.417], [5.427, 1.14, 13.491], [9.832, 6.251, 14.594], [2.152, 8.776, 16.432]]}, "run_times": ["melt and quench of 2 cells with the learned potential PET-MAD, 64 runs (166 atoms): 3,548 to 6,232 s each on 4 vCPUs (AMD EPYC, Intel Xeon).", "r²SCAN relaxation, 127 runs (166 atoms): 503 to 9,206 s each on 16 vCPUs (AMD EPYC, Intel Xeon).", "HSE06 single point, 4 runs (166 atoms): 653 to 1,732 s each on 16 vCPUs (AMD EPYC, Intel Xeon)."]}